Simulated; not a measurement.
{"step": "CH3OH* → CH3O* + H*", "covered_by": "hfac*, 3 in the cell, or 1.6 a nm²", "abbreviations": {"hfac": "hexafluoroacetylacetonate, C5HO2F6"}, "face": "Ir(211)", "about": "Part of a network of reactions for the thermal atomic layer deposition of Ir on itself. The slab was cut from the crystal at rev-vdW-DF2's lattice (a = 3.859 Å), and is 8.5 Å thick, with its lowest 50% of atoms held. It has (111) terraces three atoms wide, between (100) steps. In rev-vdW-DF2's tests of this slab with Cl, CO and an adatom, a finer k-mesh than the energies' moved an energy of adsorption by up to 0.008 eV (0.4%), a wider cell (where the site was the same) by 0.009 eV (0.5%), and more held layers by 0.02 eV (1.2%), where the percentages are of those energies' mean size.", "method": "Plane-wave PAW DFT in our DFT code. rev-vdW-DF2 made the structures and vibrations, from starts that learned potentials proposed, and r²SCAN+rVV10, optB88-vdW and RPBE are single points on those structures. optB88-vdW is close kin to rev-vdW-DF2, so their agreement shows little. RPBE has no dispersion, so it binds large fragments too weakly, to the slab and to each other. A star marks what is adsorbed. Energies are electronic, with no zero-point energy unless they say so. PET-MAD ran with D3 dispersion. The slab is Ir120, with its lowest 60 atoms held, in a cell of 1.82 nm² by 27.5 Å, with a dipole correction. Its k-mesh is 2×2 shifted for structures and 2×2 shifted for energies, which are extrapolated from a Gaussian smearing of 0.2 eV. Each energy had a search for lower electronic states. rev-vdW-DF2's also tested for a magnet, and the other methods have spin only where it found one. In a bond or a structure the slab's atoms are marked (s) and the layer's (l), and z is from the slab's highest atom under the layer alone. Atoms count as bonded within 1.22 times the sum of their covalent radii plus 0.1 Å, and hollows of different stacking aren't told apart. Wavenumbers are with the slab held still, so by the reduced mass the stretch of a bond to one of its atoms is too low, by up to about half where that atom is much the lighter. The layer is held still too, so the stretch of a heavy atom's bond to one of its light atoms can be several times too low. The layer's copies are spectators, and whatever the equation names is added to them. Every structure has that same count, which stay whole on the slab but are arranged anew, and its energy is taken against the layer alone, as its own search arranged it, which needn't be the lowest way. What is added can squeeze the spectators into the rest of a small cell, which can cost more than on a wide face at this coverage. Only a metal atom that is added, bare or in a complex, may bond to spectators, and not if one of its ligands is their like. Any other bond to one counts as another species, and so as another step. Whether such a layer would form, or last at a process's temperature, isn't tested here. Each reactant and product is at its lowest found, in a cell of its own with the whole layer.", "the_layer_alone_in_rev-vdW-DF2": {"copies_by_their_bonds": {"C to 1 Ir (×2); O to 1 Ir (×2)": 2, "C to 1 Ir (×2); O to 1 Ir": 1}}, "search": "The learned potential PET-MAD began 18 scans and 40 guesses with the bonds half made, tried tops in 64 further arrangements of the spectators, and refined the lowest. DFT tried 3 of its lowest paths, and a lower one may exist. Moves between sites, of the spectators too, are taken to be faster than the step.", "known_errors": ["Against 15 barriers of small molecules on Ru, Rh, Ir and NiAl, derived from measurements (three are those of functionals that match molecular beams, one of them RPBE), the mean absolute error was 0.41 eV (46% of the mean size) in rev-vdW-DF2, 0.50 (55%) in r²SCAN+rVV10, 0.35 (39%) in optB88-vdW and 0.16 (18%) in RPBE. On average rev-vdW-DF2 put the 7 from the gas 0.56 eV (77%) too low, the 5 splittings on the surface 0.29 eV (31%) too low and the 3 recombinations 0.28 eV (22%) too high. In rev-vdW-DF2, 29 differences between them of over 0.2 eV (0.87 on average) were 58% off, and 86% had the right sign. So rev-vdW-DF2 missed our pass mark (0.2 eV and 25%, with differences under 50% off and 85% right in sign). RPBE met it. Trends between faces are barely tested. No measured case had a halogen, a precursor or a large ligand, or was on Mo or a silicide.", "That check is of clean faces. Among spectators only two values were checked, water's binding among O on Ru and CO's barrier to burning among O on Rh (with 0.44 of a layer, against the measured 0.5), and the mean absolute error was 0.18 eV (20% of the mean size) in rev-vdW-DF2, 0.33 (37%) in r²SCAN+rVV10, 0.18 (21%) in optB88-vdW and 0.27 (30%) in RPBE. These are too few for a pass.", "A lower arrangement may exist. A fragment that is no step's reactant has seldom had such a start.", "Of 161 random states and tops on covered faces, a search twice as long from another seed found one lower by over 0.1 eV for 29 (18%), by 1.12 eV at most, and only a higher one for 25. It found one for 1 of the 2 that had none.", "In 14 random cases with no spin in the narrower cells, VASP's r²SCAN+rVV10 gave the saddles' heights over their two ends within 0.008 eV of this program's on average (1.0% of their mean size), and 0.04 eV at worst."], "outcome": "The top is a saddle that was converged on DFT's forces, with a negative curvature along its mode. DFT relaxations from its two sides gave the structures before and after it. Those could stop at 0.05 eV/Å, so either may be a shelf and no true minimum.", "top_above_the_reactants_eV": {"covered": {"rev-vdW-DF2": 0.86, "r²SCAN+rVV10": 0.98, "optB88-vdW": 0.9, "RPBE": 0.82, "range": "0.16 eV, 18% of their mean size (0.12 eV without RPBE)"}, "clean": {"rev-vdW-DF2": 0.55, "r²SCAN+rVV10": 0.63, "optB88-vdW": 0.57, "RPBE": 0.58}}, "top_above_the_free_molecule_eV": {"covered": {"rev-vdW-DF2": -0.68, "r²SCAN+rVV10": -0.78, "optB88-vdW": -0.63, "RPBE": 0.02, "range": "0.80 eV, 152% of their mean size (0.15 eV without RPBE)", "signs": "too near zero to tell"}, "clean": {"rev-vdW-DF2": -0.36, "r²SCAN+rVV10": -0.48, "optB88-vdW": -0.36, "RPBE": 0.31}}, "top_above_the_products_eV": {"covered": {"rev-vdW-DF2": 1.18, "r²SCAN+rVV10": 1.35, "optB88-vdW": 1.16, "RPBE": 1.21, "range": "0.19 eV, 16% of their mean size (0.19 eV without RPBE)"}, "clean": {"rev-vdW-DF2": 1.32, "r²SCAN+rVV10": 1.5, "optB88-vdW": 1.32, "RPBE": 1.27}}, "reaction_energy_eV": {"covered": {"rev-vdW-DF2": -0.32, "r²SCAN+rVV10": -0.37, "optB88-vdW": -0.26, "RPBE": -0.39, "range": "0.13 eV, 39% of their mean size (0.11 eV without RPBE)", "signs": "agree"}, "clean": {"rev-vdW-DF2": -0.77, "r²SCAN+rVV10": -0.87, "optB88-vdW": -0.75, "RPBE": -0.69}}, "rise_of_the_top_from_the_clean_face_eV": {"rev-vdW-DF2": -0.31, "r²SCAN+rVV10": -0.29, "optB88-vdW": -0.27, "RPBE": -0.3, "range": "0.04 eV, 14% of their mean size (0.04 eV without RPBE)", "signs": "agree"}, "rates": {"about": "By transition-state theory, at kT/h over the highest in free energy of the top and the two sides, with no tunnelling, diffusion or count of equivalent paths. Where two fragments meet, a constant is per site, and is to be multiplied by both coverages. The adsorbate's atoms vibrate harmonically on a rigid slab, with imaginary modes and those under 50 cm⁻¹ raised to that, which understates the entropy of what is loosely bound. They leave out the layer's own vibrations and the entropy of its arrangements.", "°C": [200, 300, 400], "forward": {"rev-vdW-DF2_zero_point_change_to_the_top_eV": -0.22, "rev-vdW-DF2_prefactor_over_the_top_at_300_°C_per_s": "5.5e+12", "log10_rate_constant_per_s": {"rev-vdW-DF2": [5.8, 7.1, 8.0], "r²SCAN+rVV10": [4.6, 6.0, 7.1], "optB88-vdW": [5.4, 6.7, 7.7], "RPBE": [6.3, 7.5, 8.3], "range": [1.7, 1.5, 1.2], "range_without_RPBE": [1.2, 1.1, 0.9]}}, "backward": {"rev-vdW-DF2_zero_point_change_to_the_top_eV": -0.06, "rev-vdW-DF2_prefactor_over_the_top_at_300_°C_per_s": "9.5e+12", "log10_rate_constant_per_s": {"rev-vdW-DF2": [1.0, 3.1, 4.6], "r²SCAN+rVV10": [-0.8, 1.6, 3.4], "optB88-vdW": [1.2, 3.3, 4.8], "RPBE": [0.7, 2.9, 4.4], "range": [2.0, 1.7, 1.4], "range_without_RPBE": [2.0, 1.7, 1.4]}}, "from_the_gas": {"about": "Of an ideal gas that is trapped at every collision, and then either leaves or takes this step, on 15 sites a nm². It assumes a free way to where the path begins, which may be a ready hole in the layer, so the real chance may be orders of magnitude lower.", "collisions_per_site_and_s_at_10_Pa": [14000.0, 13000.0, 12000.0], "log10_chance_per_collision_if_the_way_in_is_free": {"rev-vdW-DF2": [0.0, 0.0, 0.0], "r²SCAN+rVV10": [0.0, 0.0, 0.0], "optB88-vdW": [0.0, 0.0, 0.0], "RPBE": [-2.6, -2.7, -2.8], "range": [2.6, 2.7, 2.8], "range_without_RPBE": [0.0, 0.0, 0.0]}}}, "in_rev-vdW-DF2": {"apart": {"CH3OH*": "O to 1 Ir", "CH3O*": "O to 2 Ir", "H*": "H to 2 Ir"}, "along_the_path": {"before": {"eV_against_the_top_on_the_structures_mesh": -0.78, "parting_O5–H6_Å": 0.99, "bonded": "O to 1 Ir"}, "top": {"eV_against_the_top_on_the_structures_mesh": 0.0, "parting_O5–H6_Å": 1.39, "bonded": "O to 1 Ir; H to 1 Ir"}, "after": {"eV_against_the_top_on_the_structures_mesh": -0.72, "parting_O5–H6_Å": 2.98, "bonded": "O to 1 Ir; H to 1 Ir"}}, "at_the_top": {"bonds_to_the_slab_Å": {"O5–Ir(s)": [2.04], "H6–Ir(s)": [1.78]}, "own_bonds_Å": {"C1–H2": 1.1, "C1–H3": 1.1, "C1–H4": 1.1, "C1–O5": 1.44}, "bader_charge_e": -0.08, "bader_charges_e": {"C1": 0.44, "H2": 0.04, "H3": 0.05, "H4": 0.05, "O5": -0.9, "H6": 0.24}, "work_function_eV": {"the_layer_alone": 5.92, "with_it": 5.74}, "wavenumbers_cm-1": "1199i 63 135 157 180 234 426 656 940 1104 1125 1149 1396 1419 1429 2939 3021 3023", "to_the_nearest_spectators_Å": ["H3–O(l) 2.40", "H4–O(l) 2.53", "C1–F(l) 4.45"], "structure_Å": "C1 0.00 0.00 2.63; H2 0.17 -0.51 3.59; H3 0.95 0.10 2.08; H4 -0.43 0.99 2.81; O5 -0.96 -0.78 1.90; H6 -0.60 -2.02 1.37; Ir(s) -1.38 -0.36 -0.06; Ir(s) -0.88 -2.99 -0.09; O(l) 2.88 -1.13 1.35; O(l) -2.23 2.56 1.98; F(l) 2.59 3.37 3.96"}}, "notes": ["Some of the clean face's values are from a cell of another width."], "doubts": ["The barrier to getting through the layer from the gas has no estimate here, and may be what limits this step."], "run_times": ["a search for a fragment's layers with the learned potential PET-MAD (218 atoms): 7,757 s on 16 vCPUs (AMD EPYC).", "anneals by molecular dynamics, and relaxations with a learned potential, and not DFT (162 atoms): 133 s on one shared H100.", "relaxations with a learned potential, and not DFT (162 atoms): 2 s on one shared H100.", "rev-vdW-DF2 relaxation of a slab in our DFT code, 4 runs (162 atoms): 438 to 728 s each on 16 vCPUs (AMD EPYC).", "rev-vdW-DF2 single point on a slab in our DFT code, with a search for lower electronic states, 4 runs (162 to 168 atoms): 148 to 1,348 s each on 16 vCPUs (AMD EPYC, Intel Xeon).", "a search for a fragment's poses with the learned potential PET-MAD (126 atoms): 439 s on 16 vCPUs (AMD EPYC).", "a search for a step's saddles with the learned potential PET-MAD, 2 runs (126 to 168 atoms): 676 to 4,592 s each on 16 vCPUs (AMD EPYC, Intel Xeon).", "a search for a fragment's poses among spectators with the learned potential PET-MAD (168 atoms): 1,557 s on 16 vCPUs (Intel Xeon).", "rev-vdW-DF2 search for a saddle and its ends in our DFT code, with the learned potential PET-MAD choosing the steps (168 atoms): 6,257 s on 16 vCPUs (Intel Xeon).", "r²SCAN+rVV10 single point on a slab in our DFT code, with a search for lower electronic states, 2 runs (162 to 168 atoms): 319 to 351 s each on 16 vCPUs (AMD EPYC).", "optB88-vdW single point on a slab in our DFT code, with a search for lower electronic states, 2 runs (162 to 168 atoms): 113 to 357 s each on 16 vCPUs (AMD EPYC, Intel Xeon).", "RPBE single point on a slab in our DFT code, with a search for lower electronic states, 2 runs (162 to 168 atoms): 130 to 159 s each on 16 vCPUs (AMD EPYC, Intel Xeon).", "rev-vdW-DF2 force constants of an adsorbate by finite differences in our DFT code (168 atoms): 2,637 s on 16 vCPUs (Intel Xeon)."]}